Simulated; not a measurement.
{"formula": "Fr2NaSb", "space_group": "P6_3/mmc", "property": "spin–orbit splittings at the band edges", "method": {"name": "r²SCAN with spin–orbit coupling", "program": "dft", "known_error": "In our tests on 11 semiconductors with no atom heavier than tellurium, r²SCAN's split-off energies were typically 5% under the measured ones (in Carrier and Wei, arXiv:cond-mat/0403409), while its gaps are usually too narrow, and its spin splittings have had only one test against measurement (Sakano et al., arXiv:1205.3005)."}, "notes": ["The bands, and so the gap, were made self-consistent with spin–orbit coupling, with no atom moved.", "The crystal has an inversion, which with time reversal keeps every level twofold, so no band's spins are split.", "The remaining notes are on the crystal's structure and ground state.", "Nearly all the compounds of Fr from which the hull is built are copies of like elements' compounds, so a missing competing phase is likelier than usual."], "caution": "The crystal's structure or ground state is in some doubt; see the notes after the results.", "values": {"r²SCAN_gap_without_the_coupling_eV": 0.54, "r²SCAN_gap_with_the_coupling_eV": 0.45, "valence_top_at": "Γ", "conduction_bottom_at": "Γ", "valence_spin_splitting_meV": 0, "valence_spin_splitting_coefficient_α_eV_Å": 0, "conduction_spin_splitting_meV": 0, "conduction_spin_splitting_coefficient_α_eV_Å": 0}, "structure": {"cell": {"a": 5.767, "c": 13.078}, "sites": [["Fr", "4f", "1/3", "2/3", 0.5891], ["Na", "2b", 0, 0, 0.25], ["Sb", "2c", "1/3", "2/3", 0.25]], "relaxed_in": "r²SCAN+rVV10", "starting_structure": "a guess, made by putting other elements into another crystal's structure, with its cell estimated from like compounds, by learned potentials and a fit to DFT's volumes"}, "ground_state": {"method": "r²SCAN+rVV10", "program": "dft", "energy_above_hull_meV_per_atom": 0, "magnetic_order": "none"}, "notes_on_the_results": {"notes": ["Without the coupling, neither edge is a threefold level that lies clear of the other bands, so no split-off energy is given.", "The remaining notes are on the crystal's structure and ground state.", "In r²SCAN+rVV10, a gap as narrow as this crystal's is often half the real one, or less."]}, "run_times": {"this_property": ["r²SCAN single point, 2 runs (8 atoms): 14 s (32 k-points) and 25 s (147 k-points) on 4 vCPUs (Intel Xeon).", "r²SCAN single point with band energies, 3 runs (8 atoms, 108 k-points): from 18 s (bands at 12 k-points) to 49 s (bands at 49 k-points) on 4 vCPUs (Intel Xeon), summing to 88 s.", "r²SCAN+SOC single point with band energies (8 atoms, 50 k-points, with a search for the band edges over many further k-points): 47 s on 16 vCPUs (AMD EPYC).", "Together these used 21 vCPU-minutes."]}}